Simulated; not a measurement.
{"formula": "Rb3CuSe2", "space_group": "R-3c", "property": "Bader charges", "method": {"name": "r²SCAN+rVV10, with Bader's analysis of the density", "program": "our DFT code", "known_error": "In our tests on over 100 crystals, our DFT code's and VASP's mean charges of an element differed by 0.01 e in the median, and by about 0.3 e at most, in perchlorates, where our DFT code's match a calculation with all the electrons."}, "notes": ["A Bader charge is not an oxidation state: in a salt it's usually smaller, and in an alloy it also counts how the atoms share the space.", "Our own script averages the atoms' charges, and gives any maximum of the density on a bond between two like atoms of a non-metal or metalloid to those atoms.", "The remaining notes are on the crystal's structure and ground state.", "r²SCAN+rVV10 puts Cu's and Ag's filled d levels too high, so such a compound's gap is typically 0.6 to 1.1 eV too narrow, and can close."], "values": {"mean_charges_e": {"Rb": 0.78, "Cu": 0.08, "Se": -1.21}, "mean_basin_volumes_Å3": {"Rb": 31.9, "Cu": 27.4, "Se": 47.3}}, "structure": {"cell": {"a": 9.266, "c": 17.988}, "sites": [["Rb", "18e", 0.2837, 0, 0.25], ["Cu", "6b", 0, 0, 0], ["Se", "12c", 0, 0, 0.1245]], "relaxed_in": "r²SCAN+rVV10", "starting_structure": "a calculated one from the Open Quantum Materials Database"}, "ground_state": {"method": "r²SCAN+rVV10", "program": "our DFT code", "energy_above_hull_meV_per_atom": 0, "magnetic_order": "none"}, "notes_on_the_results": {"notes": ["The basins leave out 2% of the cell, where the density is under 0.001 electrons per bohr³."]}, "run_times": {"this_property": ["Our DFT code, r²SCAN+rVV10 single point with Bader charges (12 atoms, 80 k-points): 60 s on 4 vCPUs (Intel Xeon)."]}}